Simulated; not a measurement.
{"defect": "a vacancy of O", "passivant": "2 F", "place": "1.1 Å into the β-Ga₂O₃ from interface 1, β-Ga₂O₃(-201) under amorphous Al₂O₃", "stack": "amorphous Al₂O₃ on β-Ga₂O₃(-201)", "series": ["the passivants of one O vacancy (at O145, a vacancy of O) in a stack of amorphous Al₂O₃ on β-Ga₂O₃(-201), by the passivant"], "model": "The clean cell has 270 atoms and is 10.6 × 10.6 Å in the plane. It repeats 14 Å of β-Ga₂O₃ and 11 Å of amorphous Al₂O₃, with no vacuum. The periodic stack has 14 Å of β-Ga₂O₃(-201), at its own lattice, and 11 Å of amorphous Al₂O₃, with two abrupt interfaces and no hydrogen. The glass was melted and quenched between the crystal's faces, with springs to keep the crystal whole, on the learned potential NEP89, and then annealed on the learned potential PET-MAD, while a restraint kept the layers from polarising along the normal. This one was chosen from 8 that r²SCAN relaxed, by their energies, gaps, built-in fields and odd coordinations. r²SCAN aged it by keeping whichever of 350 local disturbances lowered it, and relaxed its atoms and its period. It keeps a mean in-plane tension of 4 GPa, the interfaces' own included. It is one model of many possible local structures. The Al₂O₃ has partly ordered, following the crystal, with its O in five planes, so it is no true glass, though its band edges are taken as the glass's.", "method": "Plane-wave PAW DFT in our DFT code, with waves that fade out about a cutoff of 510 eV and end at 561, the one k-point (¼, ¼, ¼) and 0.01 eV of Gaussian smearing. The meta-GGA r²SCAN and the screened hybrid HSE06 each relaxed all the atoms, at a fixed lattice. The learned potential PET-MAD, which knows no charge, relaxed 52 starts of the bare defect and 58 with the passivant, and proposed their forms. Rough neutral single points, and then the relaxed states' orbitals, suggested which charges could be stable with the Fermi level between about 0.0 and 5.8 eV on HSE06's scale below. No charge past ±4 was tried, nor past ±2 in a cell that differs from the clean one only by an O atom or an added H. r²SCAN relaxed the likeliest forms, and any that were built by rule, with the charge +2, +1, 0 or −1 when bare and +2, +1 or 0 with the passivant. In each charge that the bare defect or the passivated one held, it also relaxed any new form among the lowest two that another learned potential found from those forms and 32 or more distortions. For the bare and the passivated defect that search had two rounds, whose starts and forms are counted together, repeats included. The second had more and other distortions, and handed up to twice as many forms to r²SCAN. HSE06 relaxed the lowest of them, and further starts. Each charge's lowest state was then solved again with a free spin and a search for lower electronic states. A charge counts only if it stays at the defect, and its periodic images are removed by this study's own solution of Komsa and Pasquarello's model for layered dielectrics. The single points are only of the charges that HSE06 holds. So small a cell can't show a shallow level. A layer's band edges are calculated apart, in the same functional on a k-mesh, and lined up by the potential at its inner atoms. They are the bulk material's, and lack a thin layer's confinement, though a monolayer's are those of the lone sheet. A crystal's have r²SCAN's shift from spin–orbit coupling, which nothing else has, and a glass's lie in the tails of its bands. No energy has vibrations or temperature.", "known_errors": "Against 10 measured activation energies of H₂'s reaction with dangling bonds and of the H's loss, with zero-point terms, HSE06 was 0.35 eV off on average (16% of their size). That missed our marks, but beat predicting no change between like cases. The others' mean misses were: HISS 0.36 eV (17%), r²SCAN 0.39 eV (18%). At the Si and Ge of a channel, its barriers counted from H₂ in the gas were on average 0.33 eV too low (21%), and its energies to free an H atom 0.48 eV too high (18%). Some of the measured barriers count from H₂ dissolved in the oxide, which could move that first error by 0.1 eV (6%) either way. Those are all in Si, SiGe, SiC or SiO₂, and no other material's, passivant's or step's energy was checked. r²SCAN's anharmonic X–H stretches were on average 2.6% from 12 measured ones, some of them on free surfaces. That failed our check, as it did no better between like cases than predicting no change. Against 10 measured levels of dangling bonds at Si and SiC under SiO₂, HSE06 was 0.58 eV off on average (28% of the gap). That failed our check, as it did no better between like cases than predicting no change. On Si its +1/0 levels were on average 0.31 eV too low (28%), and its 0/−1 levels 0.13 eV too high (12%). On SiC those of a C adatom over a second-layer C, which may not be the measured centre, were 2.01 eV too high (62%). Against 46 measured levels of main-group defects in bulk crystals, placed in the middle of such stacks' channels, HSE06 gave a value for 43, and was 0.13 eV off on average (7% of the gap). That missed our marks, but beat predicting no change between like cases. Against 24 measured levels of transition metals placed likewise, HSE06 was 0.18 eV off on average (13% of the gap). That passed our check. Against 9 measured levels in insulators, which are less surely assigned, HSE06 gave a value for 7, and was 0.54 eV off on average (8% of the insulator's calculated gap), mostly too low. That missed our marks, but beat predicting no change between like cases. Against 36 measured valence offsets at insulators, HSE06 was 0.73 eV off on average (36% of their size), mostly too low. That missed our marks, but beat predicting no change between like cases. HSE06's isotropic hyperfine couplings were a median of 22% from 9 measured ones. That missed our marks, but beat predicting no change between like cases. This stack's HSE06 barrier for holes from β-Ga₂O₃ into amorphous Al₂O₃, as a mean over its interfaces, is 0.77 eV (14% of the latter layer's calculated gap) under the median of 3 laboratories' measurements, which span 0.8 eV. A 4×4 k-mesh moved r²SCAN's formation energies of seven defects by up to 0.03 eV (about 1%) in a stack on Si that is 12 Å wide, and a Si vacancy's by 0.18 eV (about 5%) in one of 11 Å. The search for forms had one round unless the method says two, and it can miss a lower one, above all in a glass. After one round, a harder search put some charge over 0.1 eV lower in r²SCAN in 18 of 70 random defects, by 0.55 eV on average (19% of those formation energies) and up to 1.3. After two, a third round did so in 8 of 50 others, by 0.47 eV on average (23% of those formation energies) and up to 1.0. A state with fewer than two unpaired electrons had our DFT code's light search for lower electronic states, and its standard one lowered none of 180 such states. In 139 defects, VASP's r²SCAN levels on the same structures differed by 0.02 eV on average (0.8% of the first layer's HSE06 gap). In 73 cases drawn at random, a wider search from another seed found a passivated form over 0.1 eV lower in r²SCAN for 21, by up to 3.44 eV (74% of its binding energy). In 69 cases, VASP's r²SCAN binding energy on the same structures differed by 0.03 eV on average (0.5%).", "notes": ["The lone interstitial: In HSE06's charge −1 it brings the new bonds Ga37–F271 and Ga38–F271. Charge +1 is lower in part of the gap, with holes in a new bond between two of the stack's anions beside the F.", "In HSE06 the valence band of amorphous Al₂O₃ reaches into the gap of β-Ga₂O₃, to 0.68 eV, so a level or a Fermi level under that lies in that band.", "With the passivant: In HSE06 these atoms have left their sites in the clean stack, by up to 2.1 Å: in charge +2, O264. The energies and levels of such a charge include that rearrangement.", "With the passivant: In HSE06's charge +2 the stack's own anions have bonded to each other (O261–O264), which takes two holes. A level that makes such a bond may be the stack's own, and the search reaches it beside only some defects."], "conventions": "Edges, levels and orbitals count from each functional's own valence edge of β-Ga₂O₃, where that layer comes nearest to the bare defect, though a lone interstitial inside that layer counts from the edge at its own place. A built-in field makes that edge vary with depth, which moves any energy that changes the charge. A binding energy is what it takes to remove the passivant, and a reaction energy is negative where passivation gives energy off. An energy at an edge or at mid-gap has the Fermi level there in β-Ga₂O₃, and each defect in its lowest held charge. Atoms keep their numbers in the clean stack, added ones follow those, and z runs across the layers. Each near atom is at its periodic image nearest the defect, so a bond may cross the cell's edge. An IAO charge is an atom's charge in our DFT code's intrinsic atomic orbitals.", "band_edges_eV": {"HSE06": {"β-Ga₂O₃": {"valence": 0.0, "conduction": 4.19}, "amorphous Al₂O₃": {"valence": 0.68, "conduction": 6.12}}, "HISS": {"β-Ga₂O₃": {"valence": 0.0, "conduction": 5.35}, "amorphous Al₂O₃": {"valence": 0.75, "conduction": 7.25}}, "TASK": {"β-Ga₂O₃": {"valence": 0.0, "conduction": 4.22}, "amorphous Al₂O₃": {"valence": 0.74, "conduction": 6.85}}, "r²SCAN": {"β-Ga₂O₃": {"valence": 0.0, "conduction": 3.02}, "amorphous Al₂O₃": {"valence": 0.68, "conduction": 5.05}}, "G₀W₀ from HSE06, in the bulk crystal, on HSE06's scale, with no like correction to the defect's levels": {"known_error": "G₀W₀'s edges aren't shown to be better than the hybrids'. It has no vertex terms or vibrations, its gap of Si is 1.41 eV, or 26% over the 1.12 measured at room temperature, and a start from r²SCAN made seven crystals' gaps 6 to 15% narrower.", "β-Ga₂O₃": {"valence": -1.09, "conduction": 4.38}}}, "binding_energy_eV": {"against 2 free F atoms": {"with both in charge +2": {"HSE06": 6.65, "HISS": 7.0, "r²SCAN": 7.15}, "with both in charge 0": {"HSE06": 7.1, "HISS": 7.59, "r²SCAN": 7.65}, "at the valence edge": {"HSE06": 6.65, "HISS": 7.0, "r²SCAN": 7.15}, "at mid-gap": {"HSE06": 6.65, "HISS": 7.0, "r²SCAN": 7.65}, "at the conduction edge": {"HSE06": 7.1, "HISS": 7.59, "r²SCAN": 7.65}}, "against 2 separate atoms of interstitial F, as found at one place 4.5 Å into the β-Ga₂O₃": {"at the valence edge, with that as the fluoride ion": {"HSE06": 10.0, "r²SCAN": 8.06}, "at mid-gap, with that as the fluoride ion": {"HSE06": 5.81, "r²SCAN": 5.54}, "at the conduction edge, with that as the fluoride ion": {"HSE06": 2.06, "r²SCAN": 2.52}, "at the valence edge, with that in its lowest charge, which in HSE06 is +1": {"HSE06": 2.59, "r²SCAN": 4.49}}}, "reaction_energy_at_mid-gap_eV": {"exchanging atoms with F₂ molecules": {"HSE06": -5.1, "HISS": -5.71, "r²SCAN": -5.94}, "from 2 HF, giving off H₂": {"HSE06": 0.71, "HISS": 0.38, "r²SCAN": -0.31}}, "effect on the gap of β-Ga₂O₃": {"bare, it has a deep level in the gap; with the passivant, it has a deep level in the gap": ["HSE06", "HISS", "TASK", "r²SCAN"]}, "lowest_held_charges_as_the_Fermi_level_rises_through_that_gap": {"bare": {"HSE06": ["+2", "0"], "HISS": ["+2", "0"], "TASK": ["+2", "0"], "r²SCAN": ["+2", "0"]}, "passivated": {"HSE06": ["+2", "0"], "HISS": ["+2", "0"], "TASK": ["+2", "0"], "r²SCAN": ["+2", "0"]}}, "charge_transition_levels_eV": {"bare": {"+2/+1, which are never the lowest together in HSE06": {"HSE06": 2.77, "HISS": 3.54, "TASK": 1.89, "r²SCAN": 1.73}, "+2/0": {"HSE06": 2.38, "HISS": 3.12, "TASK": 1.57, "r²SCAN": 1.44}, "+1/0, which are never the lowest together in HSE06": {"HSE06": 1.99, "HISS": 2.71, "TASK": 1.25, "r²SCAN": 1.14}}, "passivated": {"+2/0": {"HSE06": 2.15, "HISS": 2.83, "TASK": 1.23, "r²SCAN": 1.18}}}, "agreement_of_the_functionals": {"spread_of_the_binding_energy_at_mid-gap": "1.00 eV, or 15% of HSE06's binding energy", "all_give_the_reaction_with_the_elements_one_sign": true}, "bare_at_mid-gap_in_HSE06": [{"charge": "+2", "net_spin_moment_mu_B": 0, "atoms": [{"atom": "Ga56", "bonds_angstrom": {"O137": 1.758, "O233": 1.794, "O144": 1.842, "O251": 2.114}, "bond_angles_degrees": [91.2, 91.7, 104.8, 109.4, 122.6, 136.9], "iao_charge": 1.15, "iao_charge_in_the_clean_stack": 1.14}, {"atom": "Ga57", "bonds_angstrom": {"O136": 1.759, "O266": 1.797, "O150": 1.884, "O221": 2.126}, "bond_angles_degrees": [91.0, 94.3, 101.3, 104.7, 125.1, 143.8], "iao_charge": 1.16, "iao_charge_in_the_clean_stack": 1.15}, {"atom": "Ga47", "bonds_angstrom": {"O103": 1.884, "O112": 1.885, "O105": 1.89, "O129": 2.035, "O121": 2.056}, "iao_charge": 1.16, "iao_charge_in_the_clean_stack": 1.12}, {"atom": "Al179", "bonds_angstrom": {"O269": 1.847, "O264": 1.867, "O233": 1.887, "O210": 1.904, "O261": 1.92}, "iao_charge": 1.28, "iao_charge_in_the_clean_stack": 1.28}, {"atom": "O251", "bonds_angstrom": {"Al180": 1.807, "Al154": 1.851, "Ga56": 2.114}, "bond_angles_degrees": [114.6, 116.0, 122.4], "iao_charge": -0.84, "iao_charge_in_the_clean_stack": -0.9}, {"atom": "Al193", "bonds_angstrom": {"O246": 1.831, "O232": 1.882, "O264": 1.94, "O261": 1.942, "O266": 2.017}, "iao_charge": 1.29, "iao_charge_in_the_clean_stack": 1.28}, {"atom": "O221", "bonds_angstrom": {"Al161": 1.838, "Al165": 1.838, "Ga57": 2.126}, "bond_angles_degrees": [113.1, 113.7, 122.3], "iao_charge": -0.84, "iao_charge_in_the_clean_stack": -0.89}], "distances_across_the_defect_angstrom": {"Ga56–Ga57": 4.12, "Ga56–Ga47": 4.33, "Ga57–Ga47": 4.44}, "new_bonds_angstrom": {"Ga56–O251": 2.11, "Ga57–O221": 2.13}, "broken_bonds_angstrom": {"Al179–O251": 2.36, "Al193–O221": 2.39}, "largest_move_of_a_host_atom_angstrom": {"within 5 Å": 0.97, "beyond": 0.15}, "included_correction_for_periodic_images_eV": 0.25}], "passivated_in_HSE06": [{"charge": "+2", "net_spin_moment_mu_B": 0, "atoms": [{"atom": "F271", "bonds_angstrom": {"Al182": 1.795, "Al179": 1.973}, "bond_angles_degrees": [130.1], "iao_charge": -0.48}, {"atom": "F272", "bonds_angstrom": {"Ga56": 1.933, "Ga57": 1.948, "Ga47": 2.208}, "bond_angles_degrees": [115.0, 119.7, 124.9], "iao_charge": -0.42}, {"atom": "Ga56", "bonds_angstrom": {"O137": 1.784, "O144": 1.799, "O233": 1.816, "F272": 1.933}, "bond_angles_degrees": [95.4, 103.2, 109.8, 110.9, 112.9, 122.5], "iao_charge": 1.18, "iao_charge_in_the_clean_stack": 1.14}, {"atom": "Ga57", "bonds_angstrom": {"O136": 1.787, "O150": 1.812, "O266": 1.823, "F272": 1.948}, "bond_angles_degrees": [99.8, 100.1, 105.1, 110.7, 110.9, 126.6], "iao_charge": 1.19, "iao_charge_in_the_clean_stack": 1.15}, {"atom": "Ga47", "bonds_angstrom": {"O103": 1.898, "O112": 1.903, "O105": 1.907, "O129": 2.042, "O121": 2.094, "F272": 2.208}, "iao_charge": 1.14, "iao_charge_in_the_clean_stack": 1.12}, {"atom": "Al179", "bonds_angstrom": {"O269": 1.871, "O210": 1.883, "O233": 1.889, "O251": 1.909, "O264": 1.921, "F271": 1.973}, "iao_charge": 1.31, "iao_charge_in_the_clean_stack": 1.28}, {"atom": "O261", "bonds_angstrom": {"O264": 1.403, "Al152": 1.791, "Al175": 1.816}, "bond_angles_degrees": [116.5, 117.9, 125.5], "iao_charge": -0.44, "iao_charge_in_the_clean_stack": -0.85}, {"atom": "Al182", "bonds_angstrom": {"O256": 1.75, "O126": 1.757, "O223": 1.761, "F271": 1.795}, "bond_angles_degrees": [95.0, 105.1, 109.1, 110.6, 114.7, 120.1], "iao_charge": 1.4, "iao_charge_in_the_clean_stack": 1.35}], "distances_across_the_defect_angstrom": {"Ga56–Ga57": 3.27, "Ga56–Ga47": 3.58, "Ga57–Ga47": 3.69}, "new_bonds_angstrom": {"Ga47–F272": 2.21, "Ga56–F272": 1.93, "Ga57–F272": 1.95, "Al179–F271": 1.97, "Al182–F271": 1.79, "O261–O264": 1.4}, "broken_bonds_angstrom": {"Al179–O261": 2.71, "Al182–O264": 4.04, "Al193–O261": 2.68}, "largest_move_of_a_host_atom_angstrom": {"within 5 Å": 2.08, "beyond": 0.4}, "included_correction_for_periodic_images_eV": 0.32, "near_atoms_angstrom": {"Ga57": [-1.0, -0.59, 0.32], "F272": [-0.47, 1.17, -0.32], "O136": [0.2, -1.6, -0.54], "Ga56": [1.32, 1.71, 0.18], "O266": [-1.07, -0.28, 2.11], "O137": [2.35, 0.5, -0.62], "Ga51": [1.74, -1.05, -1.62], "O233": [1.02, 1.7, 1.97], "O150": [-2.66, -0.85, -0.36], "F271": [1.9, -1.0, 1.86], "Ga47": [-1.65, 2.43, -1.69], "O105": [-2.13, 0.8, -2.55], "Al152": [-0.92, 1.66, 2.91], "O255": [-1.78, 2.57, 1.63], "Ga52": [-0.47, -3.15, -1.55], "O221": [-0.37, -3.04, 2.1], "Al179": [2.28, 0.64, 2.88], "O126": [2.96, -2.26, -0.52], "O144": [1.66, 3.39, -0.37], "O103": [0.0, 2.86, -2.52], "O129": [-3.3, 2.0, -0.57], "Al182": [3.02, -2.26, 1.23], "O264": [0.86, -0.14, 3.91], "O121": [-1.12, 4.09, -0.52], "O261": [-0.04, 0.88, 4.26], "O251": [3.84, 1.1, 1.87], "O125": [0.76, -4.32, -0.49], "Al161": [0.77, -4.21, 1.31], "O256": [2.41, -3.77, 1.87], "O223": [4.47, -1.53, 1.92], "O210": [2.59, 2.21, 3.88], "O112": [-2.79, 3.62, -2.64], "O269": [3.35, -0.25, 4.13], "Al175": [-0.44, 1.4, 5.95]}}, {"charge": "0", "net_spin_moment_mu_B": 0, "atoms": [{"atom": "F271", "bonds_angstrom": {"Al182": 1.78, "Al161": 1.813}, "bond_angles_degrees": [100.1], "iao_charge": -0.52}, {"atom": "F272", "bonds_angstrom": {"Ga56": 1.958, "Ga57": 1.96, "Ga47": 2.157}, "bond_angles_degrees": [114.5, 121.4, 123.6], "iao_charge": -0.42}, {"atom": "Ga56", "bonds_angstrom": {"O137": 1.779, "O233": 1.795, "O144": 1.801, "F272": 1.958}, "bond_angles_degrees": [95.1, 101.6, 106.5, 109.9, 111.1, 128.6], "iao_charge": 1.19, "iao_charge_in_the_clean_stack": 1.14}, {"atom": "Ga57", "bonds_angstrom": {"O136": 1.777, "O266": 1.809, "O150": 1.82, "F272": 1.96}, "bond_angles_degrees": [93.6, 99.6, 102.2, 107.9, 109.7, 140.5], "iao_charge": 1.19, "iao_charge_in_the_clean_stack": 1.15}, {"atom": "Ga47", "bonds_angstrom": {"O103": 1.913, "O112": 1.914, "O105": 1.923, "O129": 2.043, "O121": 2.062, "F272": 2.157}, "iao_charge": 1.14, "iao_charge_in_the_clean_stack": 1.12}], "distances_across_the_defect_angstrom": {"Ga56–Ga57": 3.3, "Ga57–Ga47": 3.59, "Ga56–Ga47": 3.63}, "new_bonds_angstrom": {"Ga47–F272": 2.16, "Ga56–F272": 1.96, "Ga57–F272": 1.96, "Al161–F271": 1.81, "Al182–F271": 1.78}, "largest_move_of_a_host_atom_angstrom": {"within 5 Å": 0.5, "beyond": 0.1}, "included_correction_for_periodic_images_eV": 0.0}], "higher_forms_with_the_passivant": {"charge +2": {"r²SCAN": [{"eV_higher": 1.12, "net_spin_moment_mu_B": 0, "new_bonds_angstrom": {"Ga47–F272": 2.17, "Ga56–F272": 1.95, "Ga57–F272": 1.94, "Al179–F271": 1.96, "Al182–F271": 1.86, "Al183–O264": 1.98, "O246–O264": 1.47}, "broken_bonds_angstrom": {"Al179–O264": 3.26, "Al182–O264": 3.61, "Al183–O246": 2.43, "Al193–O246": 2.64}}]}, "charge 0": {"HSE06": [{"eV_higher": 0.13, "net_spin_moment_mu_B": 0, "new_bonds_angstrom": {"Ga47–F272": 1.96, "Ga56–F271": 1.87, "Ga56–F272": 2.07, "Ga57–F271": 1.88, "Ga57–F272": 2.06}}], "r²SCAN": [{"eV_higher": 0.08, "net_spin_moment_mu_B": 0, "new_bonds_angstrom": {"Ga47–F272": 1.96, "Ga56–F271": 1.87, "Ga56–F272": 2.07, "Ga57–F271": 1.88, "Ga57–F272": 2.07}}, {"eV_higher": 0.25, "net_spin_moment_mu_B": 0, "new_bonds_angstrom": {"Ga47–F272": 2.14, "Ga56–F272": 1.97, "Ga57–F272": 1.96, "Al180–F271": 1.91, "Al182–F271": 1.8}}, {"eV_higher": 0.46, "net_spin_moment_mu_B": 0, "new_bonds_angstrom": {"Ga56–F271": 1.84, "Ga57–F271": 2.18, "Ga57–F272": 1.86, "Al171–F272": 1.88}}, {"eV_higher": 0.56, "net_spin_moment_mu_B": 0, "new_bonds_angstrom": {"Ga47–F272": 2.2, "Ga56–F271": 2.04, "Ga56–F272": 1.89, "Ga57–F271": 1.84, "Al153–F272": 1.93}}]}}, "charges_tried_and_not_held_with_the_passivant": {"r²SCAN": {"+1": "a hole lay in the stack's own filled states, wholly or in part"}}, "run_times": ["r²SCAN relaxation in our DFT code, 64 runs (269 to 271 atoms): 60 to 1,546 s each on 16 vCPUs (AMD EPYC, AMD EPYC 9755, Intel Xeon, Intel Xeon 6975P-C, Intel Xeon Platinum 8259CL, Intel Xeon Platinum 8488C).", "search of the defect's forms with the learned potential PET-MAD, 6 runs (269 to 271 atoms): 170 to 385 s each on 16 vCPUs (AMD EPYC, Intel Xeon).", "r²SCAN single point with a search for lower states in our DFT code, 9 runs (269 to 271 atoms): 108 to 666 s each on 16 vCPUs (AMD EPYC, AMD EPYC 9755, Intel Xeon, Intel Xeon 6975P-C).", "r²SCAN rough single points on the proposed forms in our DFT code, 22 runs (269 to 271 atoms): 41 to 325 s each on 16 vCPUs (AMD EPYC, AMD EPYC 9755, Intel Xeon, Intel Xeon 6975P-C).", "relaxations with a learned potential, and not DFT, 15 runs (269 to 271 atoms): 5 to 21 s each on one shared H100.", "HSE06 relaxation in our DFT code, 8 runs (269 to 271 atoms): 278 to 1,339 s each on 16 vCPUs (AMD EPYC, AMD EPYC 9755, Intel Xeon, Intel Xeon 6975P-C).", "HSE06 single point with a search for lower states in our DFT code, 9 runs (269 to 271 atoms): 558 to 2,534 s each on 32 vCPUs (AMD EPYC, AMD EPYC 9755, Intel Xeon).", "HISS single point with a search for lower states in our DFT code, 6 runs (269 to 271 atoms): 734 to 2,176 s each on 32 vCPUs (AMD EPYC, Intel Xeon).", "TASK single point with a search for lower states in our DFT code, 5 runs (269 to 271 atoms): 107 to 313 s each on 16 vCPUs (AMD EPYC, Intel Xeon).", "HSE06 relaxation in our DFT code, 3 runs (271 atoms): 14 to 18 s each on one H100.", "TASK single point with a search for lower states in our DFT code (271 atoms): 12 s on one H100."]}